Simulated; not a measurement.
{"formula": "RbNiPdF6", "space_group": "C2", "property": "refractive index and optical absorption", "method": {"name": "r²SCAN+U by independent particles, moved to HSE06's gap, without excitons, local fields, phonons or spin–orbit coupling", "program": "dft", "known_error": "We have no test on magnets, and in our tests on 54 other crystals with direct gaps over 1.2 eV, it missed the refractive index measured below the gap by 3% on average."}, "notes": ["The onsets share the error of HSE06's gap. In our tests on 44 magnetic insulators of 3d metals, HSE06 missed the measured gap, mostly an edge of absorption, by 0.7 eV on average, and was usually too wide.", "Coordinates of k are in the reciprocal axes of the conventional cell.", "The remaining notes are on the crystal's structure and ground state.", "r²SCAN+U can choose the wrong magnetic order, or give one to a crystal that really has none."], "caution": "Some of these results are doubtful; see the notes after them.", "structure": {"cell": {"a": 5.421, "b": 9.144, "c": 6.179, "beta": 90.88}, "sites": [["Rb", "2a", 0, 0, 0], ["Ni", "2b", 0, 0.6672, 0.5], ["Pd", "2b", 0, 0.3309, 0.5], ["F", "4c", 0.1382, 0.4932, 0.6722], ["F", "4c", 0.1688, 0.8067, 0.6925], ["F", "4c", 0.179, 0.1801, 0.6691]], "relaxed_in": "r²SCAN+U (U = 2.4 eV on Ni)", "starting_structure": "a calculated one from the Alexandria database"}, "values": {"refractive_index_at_long_wavelengths": 1.55, "electronic_permittivity": 2.4, "refractive_index_at_589_nm": 1.58, "refractive_index_at_589_nm_by_polarisation": {"at 14° from c": 1.52, "at 15° from a": 1.59, "along b": 1.62}, "birefringence_at_long_wavelengths": 0.082, "birefringence_at_589_nm": 0.096, "abbe_number": 19, "onset_of_direct_absorption_at_1_per_μm_eV": 2.85, "onset_above_band_gap_eV": 0.03, "onset_of_direct_absorption_at_10_per_μm_eV": 4.5, "direct_absorption_at_589_nm_per_μm": 0, "efficiency_of_an_ideal_solar_cell_0.5_μm_thick_by_direct_absorption_percent": 2.5}, "ground_state": {"method": "r²SCAN+U", "program": "dft", "energy_above_hull_meV_per_atom": 68, "magnetic_order": "ferromagnetic", "kind_of_order_is_decided_in_this_method": false}, "notes_on_the_results": {"notes": ["Every transition is moved up by 1.74 eV, which makes the least direct gap 2.85 eV, as in HSE06. The band gap in HSE06 is 2.82 eV, and without phonons nothing is absorbed between the two.", "The transition across r²SCAN+U's least direct gap, at the zone-boundary point k = (0, 1, 0.5), is weak: its Kane energy 2|p|²/m is 0.01 eV, as a mean over polarisations. No transition at that point up to 3.0 eV higher has a mean Kane energy of 1 eV.", "Some polarisation reaches 1 per μm at 2.85 eV, but from 3.06 to 3.97 eV none does, and only at 4.26 eV do they all. The first polarisation lies along a and the last at 29° from a, 29° apart. In between, the strongest absorption falls back to 0.00 per μm, at 3.20 eV.", "Up to 10 eV, the mean ε₂, smoothed by 0.1 eV, has 5 peaks, of which the lowest in energy and the most prominent are 0.64 at 4.5 eV, 3.3 at 6.3 eV, 1.9 at 7.1 eV and 2.5 at 8.2 eV.", "Sunlight (AM1.5G) offers 3.0 mA/cm² above the band gap of 2.82 eV, of which a film 500 nm thick on a mirror, with no reflection at its front, absorbs 1.1. With only the radiative loss of a perfect absorber with that gap, a film's efficiency would be 2.5%. That is as uncertain as the absorption near the edge.", "The shift exceeds the gap that it corrects, so the strength of the absorption near the edge is uncertain. Where that absorption is strong, the index is uncertain too, even at long wavelengths. In a magnet one shift for all transitions is crude, and those within an ion's own shell, which colour many such crystals, are missing.", "A weaker band lies below the main absorption, and the onset at 1 per μm may be either's.", "The remaining notes are on the crystal's structure and ground state.", "The magnetic order is undecided, since the lowest states are too close to rank with confidence.", "The crystal has moments on Pd, which has no U, and in our tests on such compounds the gap in r²SCAN+U was typically a third of HSE06's."]}, "run_times": {"this_property": ["HSE06 single point with band energies (9 atoms, 48 k-points, bands at 4 k-points, spin-polarised): 47 s on 16 vCPUs (Intel Xeon).", "r²SCAN+U single point with independent-particle optics (9 atoms, 240 k-points, 120-point k-mesh for the optics, 87 bands, k·p interpolation between the k-points, spin-polarised): 36 s on 16 vCPUs (Intel Xeon).", "r²SCAN+U single point with independent-particle optics (9 atoms, 240 k-points, 1 k-point for the optics, 23 empty bands, spin-polarised): 50 s on 16 vCPUs (Intel Xeon).", "Together these used 35 vCPU-minutes."]}}